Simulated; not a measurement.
{"formula": "LuAgO2", "space_group": "R-3m", "property": "lattice thermal conductivity", "of": {"temperature_K": 600}, "method": {"name": "the phonons' Boltzmann equation with three-phonon, four-phonon and isotope scattering, and wave-like tunnelling between branches, on forces from r²SCAN", "program": "The DFT code, phono3py 4.13 and FourPhonon 1.3, with our own scripts for the force constants", "known_error": "In our test of r²SCAN near 300 K on 7 crystals with such strongly damped phonons, it was typically a factor of 1.4 from the measured value, and mostly too low."}, "notes": ["The crystal is taken as perfectly ordered, and any mixing of its elements on one kind of site, as in a solid solution, would usually lower the conductivity, and greatly if their masses differ widely.", "The conductivity is a mean over directions, for the perfect lattice as it is at 0 K, whether or not that survives to this temperature.", "The force constants were fitted to the forces in 108 randomly displaced supercells, with Born charges found by perturbation theory with r²SCAN.", "The strongest bonds set the cubic forces' share, which says little of a loosely held atom.", "The carriers' medians are weighted by the heat that each mode carries, and that of the free path needn't be the product of the other two. These medians follow whichever modes still carry the heat, so more scattering can raise them.", "Branches are counted from the lowest at each wavevector.", "The phonons' mesh has 3,969 wavevectors, and a listed mode's share of the heat is that of all its equivalent wavevectors together. The modes nearest Γ also stand for the longer waves that the mesh misses, so their shares, and those of the lowest frequencies, depend on the mesh. The four-phonon rates are sampled at random, so the lifetime and share of a mode that is scattered mostly that way can be far off.", "Tunnelling between branches is in the conductivity, and is left out of the shares of the heat and of the medians.", "Wavevectors q are in the reciprocal axes of the conventional cell.", "The remaining notes are on the crystal's structure and ground state.", "r²SCAN puts Cu's and Ag's filled d levels too high, so such a compound's gap is typically 0.8 to 1.5 eV too narrow, and can close."], "caution": "Some of these results are doubtful; see the notes after them.", "structure": {"cell": {"a": 3.4, "c": 18.7}, "sites": [["Ag", "3a", 0, 0, 0], ["Lu", "3b", 0, 0, 0.5], ["O", "6c", 0, 0, 0.1106]], "relaxed_in": "r²SCAN", "starting_structure": "a calculated one from the Materials Project"}, "values": {"conductivity_W_per_m_K": 5.0, "conductivity_by_axis_W_per_m_K": {"a": 4.9, "b": 4.9, "c": 5.1}, "isotopically_pure_conductivity_W_per_m_K": 5.0, "conductivity_in_100_nm_grains_W_per_m_K": 3.8, "conductivity_by_axis_within_one_100_nm_grain_W_per_m_K": {"a": 3.7, "b": 3.7, "c": 3.9}, "frequency_below_which_heat_is_carried_in_100_nm_grains_cm-1": {"50%": 92, "90%": 349}, "percent_of_heat_by_the_lowest_three_branches_in_100_nm_grains": 45, "lattice_thermal_diffusivity_mm2_per_s": 2.0, "isochoric_heat_capacity_MJ_per_m3_K": 2.53, "heat_carriers": {"median_free_path_nm": 13, "median_speed_km_per_s": 2.5, "median_lifetime_ps": 5.0, "percent_of_heat_capacity_that_carries_half_the_heat": 2.1}, "frequency_below_which_heat_is_carried_cm-1": {"50%": 73, "90%": 196}, "percent_of_heat_by_frequency_cm-1": {"0 to 50": 42, "50 to 100": 23, "100 to 150": 19, "150 to 200": 7, "200 to 250": 1, "250 to 300": 0, "300 to 350": 1, "350 to 400": 3, "over 400": 4}, "percent_of_heat_by_branch": {"1": 23, "2": 15, "3": 19, "4": 16, "5": 14, "6": 4, "7 to 12": 9}, "modes_that_carry_the_most_heat": [{"branch": 2, "at": "q = (1/21, 0, 0)", "equivalent_wavevectors": 6, "frequency_cm-1": 15, "speed_km_per_s": 2.6, "lifetime_ps": 89, "percent_of_heat": 2.2}, {"branch": 3, "at": "q = (0, 1/21, 1/3)", "equivalent_wavevectors": 6, "frequency_cm-1": 38, "speed_km_per_s": 5.2, "lifetime_ps": 20, "percent_of_heat": 1.8}, {"branch": 1, "at": "q = (1/21, 0, 1/3)", "equivalent_wavevectors": 6, "frequency_cm-1": 17, "speed_km_per_s": 2.5, "lifetime_ps": 79, "percent_of_heat": 1.7}, {"branch": 3, "at": "q = (0, 0, 1/3)", "equivalent_wavevectors": 2, "frequency_cm-1": 35, "speed_km_per_s": 5.8, "lifetime_ps": 33, "percent_of_heat": 1.7}, {"branch": 1, "at": "q = (0, 1/21, 1/3)", "equivalent_wavevectors": 6, "frequency_cm-1": 16, "speed_km_per_s": 2.5, "lifetime_ps": 78, "percent_of_heat": 1.6}, {"branch": 1, "at": "q = (1/21, 0, 0)", "equivalent_wavevectors": 6, "frequency_cm-1": 5, "speed_km_per_s": 1.0, "lifetime_ps": 440, "percent_of_heat": 1.6}, {"branch": 1, "at": "q = (1/21, 1/21, 1/3)", "equivalent_wavevectors": 12, "frequency_cm-1": 26, "speed_km_per_s": 2.5, "lifetime_ps": 44, "percent_of_heat": 1.5}, {"branch": 2, "at": "q = (0, 1/21, 1/3)", "equivalent_wavevectors": 6, "frequency_cm-1": 23, "speed_km_per_s": 3.1, "lifetime_ps": 31, "percent_of_heat": 1.1}], "heat_capacity_weighted_anharmonic_linewidth_percent_of_frequency": 6.3, "that_linewidth_without_four_phonon_scattering_percent": 2.1, "cubic_forces_at_classical_thermal_displacements_percent_of_harmonic": 28, "four_phonon_percent_of_heat_carrying_phonons_scattering": 33, "tunnelling_percent_of_conductivity": 4}, "ground_state": {"method": "r²SCAN", "program": "dft", "energy_above_hull_meV_per_atom": 0, "magnetic_order": "none"}, "notes_on_the_results": {"notes": ["The conductivity would be 113% higher without four-phonon scattering, and 1% lower in the relaxation-time approximation. The rise without four-phonon scattering is more than those collisions' share suggests, partly since it rests on modes with little other scattering, which are sampled coarsely.", "Our own correction for the longest sound waves, which phono3py's mesh samples poorly, gives 7% of the conductivity.", "The grains' walls are taken to scatter every phonon. The conductivity in grains includes 0.18 W/(m K) of tunnelling, which was calculated again with the walls' scattering added to the modes' widths. The values by axis within one grain include tunnelling.", "Tunnelling isn't calculated again for the mean values without four-phonon scattering and with one isotope of each element, but is held at 0.18 W/(m K).", "By the fitted force constants, the lowest optical mode at Γ is 75 cm⁻¹, moving the atoms mostly perpendicular to c, with 65% of its kinetic energy on Ag and 33% on Lu; and the lowest mode of the waves that double the cell, at q = (0, 0, 3/2), is 23 cm⁻¹, moving the atoms mostly perpendicular to c, with 85% of its kinetic energy on Lu and 15% on O. Under 40 cm⁻¹ the fit can be off by tens of cm⁻¹, and can hide a weak instability. A mode can be low because its atoms are heavy, so these shares needn't show which atom is held most loosely.", "At 600 K its phonons are strongly damped. Heat then also shifts their frequencies, which is left out, and can change the value by a third or more.", "A separate calculation of its harmonic spectrum, by frozen waves, found no imaginary mode at its own wavevectors."]}, "run_times": {"this_property": ["Drawing of randomly displaced supercells: 1 s on 4 vCPUs (AMD EPYC).", "r²SCAN single point, 108 runs: from 7 s (16 atoms, 2×2×2 k-mesh) to 27 s (32 atoms, 12 k-points) on 4 vCPUs (AMD EPYC), summing to 27 min.", "r²SCAN single point, 4 runs (32 atoms, 18 k-points): 12 to 13 s each on 16 vCPUs (AMD EPYC), summing to 49 s.", "r²SCAN DFPT permittivity and Born charges with their ground state (4 atoms, 196 k-points, further k-points of its own for the field's response): 17 s on 4 vCPUs (AMD EPYC).", "phono3py and FourPhonon, phonon Boltzmann transport with three-phonon scattering and randomly sampled four-phonon processes, after a fit of force constants to given forces (4 atoms, 3,969 three-phonon q-points): 3.3 min on 16 vCPUs (Intel Xeon).", "Together these used 2.9 vCPU-hours."]}}